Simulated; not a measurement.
{"formula": "C7H5NO3S", "space_group": "P2_1/c", "property": "band gap", "method": {"name": "HSE06, without phonons or spin–orbit coupling, but for the values that name the coupling", "program": "dft", "known_error": "In our tests on crystals of molecules or rare-gas atoms, HSE06's gap was 2 to 4.6 eV narrower than our G₀W₀'s and 3.8 narrower than one measured band gap, though 0.3 above one edge of absorption."}, "notes": ["HSE06's band edges were sought on its k-mesh, at points where the ground state's bands lie at or near their edges, and where its own levels pointed to a narrower gap. So a place that symmetry doesn't fix is usually taken from those bands, and is only rough.", "Coordinates of k are in the reciprocal axes of the conventional cell."], "structure": {"cell": {"a": 9.297, "b": 6.865, "c": 11.539, "beta": 102.57}, "sites": [["C", "4e", 0.0839, 0.2477, 0.4673], ["C", "4e", 0.1282, 0.5724, 0.8685], ["C", "4e", 0.1615, 0.0632, 0.4592], ["C", "4e", 0.2142, 0.7395, 0.877], ["C", "4e", 0.2781, 0.0321, 0.5554], ["C", "4e", 0.3293, 0.7296, 0.4752], ["C", "4e", 0.364, 0.6342, 0.0668], ["H", "4e", 0.037, 0.5485, 0.7936], ["H", "4e", 0.1098, 0.0213, 0.0903], ["H", "4e", 0.1916, 0.6525, 0.307], ["H", "4e", 0.3935, 0.5972, 0.4803], ["H", "4e", 0.4531, 0.6582, 0.1431], ["O", "4e", 0.0236, 0.6925, 0.6053], ["O", "4e", 0.2566, 0.1717, 0.7655], ["O", "4e", 0.4229, 0.1566, 0.1613], ["N", "4e", 0.1483, 0.1564, 0.0693], ["S", "4e", 0.2919, 0.229, 0.655]], "relaxed_in": "r²SCAN+rVV10", "starting_structure": "a measured one from the Crystallography Open Database"}, "values": {"band_gap_eV": 4.61, "gap_type": "indirect", "valence_top_at": "Γ", "conduction_bottom_at": "near k = (0.5, 0.33, 0)", "least_direct_gap_eV": 4.67, "least_direct_gap_at": "near k = (0.25, 0, 0)", "band_gap_with_spin_orbit_eV": 4.61}, "ground_state": {"method": "r²SCAN+rVV10", "program": "dft", "energy_above_hull_meV_per_atom": 269, "band_gap_eV": 3.79, "magnetic_order": "none"}, "notes_on_the_results": {"notes": ["Spin–orbit coupling doesn't change the gap in r²SCAN on this structure, and so is taken not to change HSE06's."]}, "run_times": {"this_property": ["HSE06 single point with band energies (68 atoms, 12 k-points, bands at 7 k-points): 45 s on 32 vCPUs (Intel Xeon).", "r²SCAN single point, 2 runs (68 atoms): 19 s (18 k-points) and 29 s (60 k-points) on 16 vCPUs (Intel Xeon).", "r²SCAN single point with band energies, 2 runs (68 atoms, 18 k-points): 19 s (bands at 30 k-points) and 51 s (bands at 60 k-points) on 16 vCPUs (Intel Xeon).", "r²SCAN+SOC single point with band energies (68 atoms, 18 k-points, with a search for the band edges over many further k-points): 46 s on 16 vCPUs (Intel Xeon).", "Together these used 68 vCPU-minutes.", "Of these, the runs added for a study of the band edges with spin–orbit coupling (methods run: r²SCAN, r²SCAN+SOC) used 44 vCPU-minutes.", "A calculation may also rest on runs that weren't added for it."]}}